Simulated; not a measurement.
{"formula": "Ca4Rh7P6", "space_group": "Im-3m", "property": "relaxed structure and formation energy", "method": {"name": "r²SCAN", "program": "dft", "known_error": "On compounds other than oxides and halides in our tests, it missed measured formation enthalpies by 0.06 eV per atom and volumes by 1.6% on average. Its competing phases and elements may have used any of our builds. Put on one zero, their energies agreed within 0.13 meV per atom in nine of ten, but about one magnetic run in fifty ended in another state."}, "notes": ["A learned potential took the relaxation's first steps, and DFT finished it. No distortion of lower symmetry was looked for, except any that an order of spins or orbitals brings, so the crystal may be unstable against one.", "The hull is built from a list of measured and predicted phases of these elements, in the same method. Most of those were relaxed by a learned potential and then loosely by DFT, which in a few left the potential's cell as it was.", "In our tests the cohesive energies of 22 transition metals missed by 0.4 eV per atom on average, and a compound carries its elements' errors in proportion.", "The states at the Fermi level are averaged over about 0.1 eV.", "A label such as Rh1 counts that element's sites, in the structure's order.", "The formation energy is relative to fcc Ca, fcc Rh and black P (measured enthalpies usually start from red P or else from white P, which lies higher).", "Our list of phases has no other structure of this formula, so none was compared."], "structure": {"cell": {"a": 8.137}, "sites": [["Ca", "8c", 0.25, 0.25, 0.25], ["Rh", "2a", 0, 0, 0], ["Rh", "12d", 0.25, 0, 0.5], ["P", "12e", 0.3304, 0, 0]], "relaxed_in": "r²SCAN", "before_relaxation": {"source": "a guess, made by putting other elements into another crystal's structure, and relaxing or resizing it with learned potentials", "space_group": "Im-3m", "cell": {"a": 8.135}, "sites": [["Ca", "8c", 0.25, 0.25, 0.25], ["Rh", "2a", 0, 0, 0], ["Rh", "12d", 0.25, 0, 0.5], ["P", "12e", 0.33, 0, 0]]}}, "values": {"formation_energy_eV_per_atom": -1.008, "energy_above_hull_meV_per_atom": 104, "cohesive_energy_eV_per_atom": 4.93, "band_gap_eV": 0.0, "states_at_fermi_level_per_eV_per_atom": 0.42, "unenhanced_sommerfeld_coefficient_mJ_per_K2_per_mol_of_atoms": 0.99, "density_g_per_cm3": 6.57, "volume_Å3_per_atom": 15.85, "magnetic_order": "none", "dimensions_of_bonding": 3, "is_polar": false, "nearest_neighbours_Å": {"Rh–P": 2.46, "Ca–Rh": 2.88}, "neighbours": {"Ca": "6 Rh at 2.88 Å and 6 P at 2.95 Å [CaP₆ octahedron, angles 80 to 100°]", "Rh1": "6 P at 2.69 Å [RhP₆ octahedron]", "Rh2": "4 P at 2.46 Å, 4 Rh at 2.88 Å and 4 Ca at 2.88 Å", "P": "5 Rh (4 at 2.46 and 1 at 2.69 Å), 1 P at 2.76 Å and 4 Ca at 2.95 Å"}, "lowest_mixture_of_other_formulas": [{"formula": "Ca4Rh8P7", "space_group": "P2_1/m", "share_of_atoms": 0.559, "formation_energy_eV_per_atom": -1.111, "structure_is_by_analogy": true}, {"formula": "CaRhP", "space_group": "P2_13", "share_of_atoms": 0.29, "formation_energy_eV_per_atom": -1.158, "structure_is_from": "OQMD"}, {"formula": "Ca5Rh19P12", "space_group": "P-62m", "share_of_atoms": 0.151, "formation_energy_eV_per_atom": -1.03, "structure_is_from": "the Materials Project"}], "energy_above_that_mixture_meV_per_atom": 104}, "notes_on_the_results": {"notes": ["Through its 6 P, Ca shares faces with 2 Rh, edges with 6 Ca and 6 Rh, and corners with 6 Ca (Ca–P–Ca 154°) and 12 Rh. Through its 6 P, Rh1 shares faces with 8 Ca, and corners with 24 Rh (Rh–P–Rh 124°). Through its 4 P, Rh2 shares edges with 4 Ca and 6 Rh, and corners with 8 Ca and 4 Rh (Rh–P–Rh 124°).", "The relaxed crystal is itself among the listed phases, one built by analogy with a form of Mg₄Rh₇P₆.", "No lower state came from starting with parallel or opposed spins. The first, coarse run had moments, which died in the relaxation."]}, "run_times": {"relaxation_and_ground_state": ["The learned potential PET-MAD, first guess at the structure, which DFT may not use (17 atoms): 11 s on 4 vCPUs (AMD EPYC).", "r²SCAN single point, 8 runs (17 atoms): from 10 s (108 k-points, light settings) to 35 s (5×5×5 k-mesh, spin-polarised, light settings) on 4 vCPUs (Intel Xeon), summing to 2.3 min.", "r²SCAN single point, 2 runs (34 atoms, spin-polarised, light settings): 22 s (54 k-points) and 34 s (108 k-points) on 16 vCPUs (Intel Xeon).", "r²SCAN relaxation, 2 runs (17 atoms, 6×6×6 k-mesh, spin-polarised, 4 steps): 13 to 33 s each on 16 vCPUs.", "r²SCAN single point with band energies (17 atoms, 6×6×6 k-mesh, bands at 50 k-points): 15 s on 16 vCPUs (Intel Xeon).", "Together these used 41 vCPU-minutes."]}}